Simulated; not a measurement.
{"formula": "BaZrO3", "space_group": "I4/mcm", "property": "surface energy and band edges", "of": {"face": "(0 0 1)", "terminations": ["BaO, with ZrO2 at 2.10 Å beneath it as cut", "ZrO2, with BaO at 2.10 Å beneath it as cut"]}, "method": {"name": "r²SCAN on a slab, with HSE06 for the band edges that are marked so", "program": "dft", "known_error": "In our tests on ten faces, ionisation energies were on average 0.4 eV off in HSE06 and 0.8 in r²SCAN, and up to 1.1 and 1.7 too low (MgO), and seven faces' affinities 0.3 and 0.4 eV off on average, and up to 0.9 and 1.2; the surface energy is untested."}, "notes": ["The band edges are the crystal's own, and leave out the face's states in the gap, which either side may hold.", "The cut breaks 22.6 Ba–O (2.93 to 3.02 Å) and 5.7 Zr–O (2.10 Å) bonds per nm², for the two new faces together.", "The slab's two sides differ, so its energy and stress are their means, and any pair of numbers is in the order of the terminations.", "The slab is bare and stoichiometric. A learned potential (PET-OMat) chose its cut and starting positions, from which r²SCAN relaxed it, with its middle held. A reconstruction may have been missed.", "The remaining notes are on the crystal's structure and ground state.", "The gap in r²SCAN is typically 20 to 30% too narrow, by our tests."], "structure": {"cell": {"a": 5.946, "c": 8.412}, "sites": [["Ba", "4b", 0, 0.5, 0.25], ["Zr", "4c", 0, 0, 0], ["O", "4a", 0, 0, 0.25], ["O", "8h", 0.2429, 0.7429, 0]], "relaxed_in": "r²SCAN", "starting_structure": "a calculated one from the Materials Project", "slab": {"atoms": 50, "thickness_A": 21.0, "surface_cell": {"a": 5.95, "b": 5.95, "gamma": 90.0}}}, "values": {"mean_surface_energy_J_per_m2": 1.17, "ionisation_energy_eV": [3.97, 5.7], "electron_affinity_eV": [0.23, 1.96], "ionisation_energy_hse06_eV": [4.62, 6.3], "electron_affinity_hse06_eV": [-0.08, 1.6], "filled_surface_states_above_valence_top_eV": 0.76, "mean_tensile_surface_stress_averaged_over_directions_N_per_m": 1.9, "outer_atoms_move_out_from_slab_middle_A": [{"O": -0.02, "Ba": -0.14}, {"O": -0.09, "Zr": -0.12}]}, "ground_state": {"method": "r²SCAN", "program": "dft", "energy_above_hull_meV_per_atom": 0, "magnetic_order": "none"}, "run_times": {"this_property": ["The learned potential PET-OMat, first guess at the structure, which DFT may not use (10 atoms): 9 s on 4 vCPUs (AMD EPYC).", "The learned potential PET-OMat, screening and relaxations of candidate slabs, 3 runs (at most 128 atoms): from 39 s (1 face) to 6.6 min (12 faces) on 16 vCPUs, summing to 8.2 min.", "r²SCAN single point, 5 runs (cell with vacuum): from 11 s (50 atoms, 16 k-points) to 23 s (60 atoms, 12 k-points) on 16 vCPUs (AMD EPYC), summing to 86 s.", "r²SCAN single point, 9 runs: from 7 s (10 atoms, 96 k-points) to 32 s (40 atoms, 12 k-points, cell with vacuum) on 4 vCPUs (AMD EPYC), summing to 2.7 min.", "r²SCAN relaxation in a fixed cell, 6 runs (cell with vacuum): from 11 s (30 atoms, 9 k-points, 5 steps) to 25 s (60 atoms, 6 k-points, 7 steps) on 16 vCPUs, summing to 98 s.", "r²SCAN single point with band energies, 3 runs (cell with vacuum): from 28 s (50 atoms, 16 k-points, bands at 24 k-points) to 45 s (60 atoms, 12 k-points, bands at 22 k-points) on 16 vCPUs (AMD EPYC), summing to 1.7 min.", "r²SCAN single point with band energies (10 atoms, 75 k-points, bands at 1 k-point): 6 s on 4 vCPUs (AMD EPYC).", "HSE06 single point (10 atoms, 75 k-points): 8 s on 16 vCPUs (AMD EPYC).", "HSE06 single point, 3 runs (cell with vacuum): from 2.1 min (30 atoms, 9 k-points) to 5.9 min (40 atoms, 6 k-points) on 16 vCPUs, summing to 12 min.", "Together these used 6.9 vCPU-hours.", "These runs were for 3 cuts of its faces together."]}}